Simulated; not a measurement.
{"fragment": "CH2CHC", "formula": "C3H3", "face": "δ-Ni₂Si(100)", "about": "Part of a network of reactions for the thermal atomic layer deposition of Ni2Si on itself. The slab was cut from the crystal at rev-vdW-DF2's lattice (a = 5.016, b = 3.715, c = 7.040 Å), and is 6.9 Å thick, with its lowest 44% of atoms held and Ni outermost. In rev-vdW-DF2 it had the lowest surface energy, by only 1 to 3%, of 57 endings of 9 low-index faces that aren't polar, each in its smallest cell, at chemical potentials midway between those of the film's equilibria with its two neighbouring solids. In rev-vdW-DF2's tests of this slab with Cl, CO and an adatom, a finer k-mesh than the energies' moved an energy of adsorption by up to 0.007 eV (0.5%), a wider cell (where the site was the same) by 0.009 eV (0.7%), and more held layers by 0.07 eV (5.0%), where the percentages are of those energies' mean size. The film is taken to be this form of the crystal, though it may grow in another, or be amorphous.", "method": "Plane-wave PAW DFT. rev-vdW-DF2 made the structures and vibrations, from starts that learned potentials proposed, and r²SCAN+rVV10, optB88-vdW and RPBE are single points on those structures. optB88-vdW is close kin to rev-vdW-DF2, so their agreement shows little, and RPBE has no dispersion, so it binds large fragments too weakly. A star marks what is adsorbed. Each fragment is alone in its cell on a clean face, where a film that grows is crowded and rough. Energies are electronic, with no zero-point energy unless they say so. The slab is Ni48Si24, with its lowest 32 atoms held, in a cell of 1.05 nm² by 22.5 Å, with a dipole correction. Its k-mesh is 2×2 shifted for structures and 3×3 for energies, which are extrapolated from a Gaussian smearing of 0.2 eV. Each energy had a search for lower electronic states. rev-vdW-DF2's also tested for a magnet, and the other methods have spin only where it found one. Free molecules and solids were relaxed in rev-vdW-DF2 too, in cells and meshes of their own, and each method has one cutoff for them and the slab. Atoms count as bonded within 1.22 times the sum of their covalent radii plus 0.1 Å, and hollows of different stacking aren't told apart. Wavenumbers are with the slab held still, so by the reduced mass the stretch of a bond to one of its atoms is too low, by up to about half where that atom is much the lighter.", "search": "The learned potential PET-MAD relaxed 112 starts, which were made by docking it at random sites. It then tried 64 changes to the lowest. Another learned potential relaxed 144 more starts. DFT relaxed 5 of the proposed structures.", "known_errors": ["Against 9 binding energies of H, O and small molecules on Ru, Rh and Ir, derived from measurements, the mean absolute error was 0.33 eV (29% of the mean size) in rev-vdW-DF2, 0.49 (43%) in r²SCAN+rVV10, 0.33 (29%) in optB88-vdW and 0.29 (25%) in RPBE. In rev-vdW-DF2, all of them were too strong. RPBE's error is mostly that of NH₃ and two alkanes, which it binds too weakly or not at all. In rev-vdW-DF2, 7 differences between them of over 0.2 eV (0.61 on average) were 25% off, and 100% had the right sign. So rev-vdW-DF2 missed our pass mark (0.2 eV and 25%, with differences under 50% off and 85% right in sign). Trends between faces are barely tested. No measured case had a halogen, a precursor or a large ligand, or was on Mo or a compound.", "A random 75 early fragments were searched again, about three times as hard and from another seed. In rev-vdW-DF2 that found a state over 0.1 eV lower (3% of a mean formation energy) in 6 of them, by at most 0.8 eV. The larger ones among them had had about 50 to 65 starts on PET-MAD, where later ones have 112."], "first_starts_that_became_something_else_on_PET-MAD": {"cyclo[CCH2CH]*": 1}, "formation_energy_eV": {"reaction": "3 CH4(g) → CH2CHC* + 4.5 H2(g)", "rev-vdW-DF2": 3.31, "r²SCAN+rVV10": 3.52, "optB88-vdW": 3.4, "RPBE": 4.32, "range": "1.01 eV, 28% of their mean size (0.21 eV without RPBE)", "signs": "agree"}, "in_rev-vdW-DF2": {"bonded": "C to 3 Ni and 1 Si; C to 1 Ni (×2)", "bonds_to_the_slab_Å": {"C1–Ni(s)": [1.87, 2.06, 2.17], "C1–Si(s)": [1.9], "C2–Ni(s)": [2.02], "C4–Ni(s)": [2.11]}, "own_bonds_Å": {"C1–C2": 1.43, "C2–H3": 1.1, "C2–C4": 1.41, "C4–H5": 1.09, "C4–H6": 1.09}, "bader_charge_e": -1.0, "bader_charges_e": {"C1": -0.98, "C2": -0.06, "H3": 0.06, "C4": -0.12, "H5": 0.04, "H6": 0.05}, "work_function_eV": {"clean": 4.95, "with_it": 4.56}, "d_band_centre_of_the_bonded_atoms_when_clean_eV": -1.52, "largest_move_of_a_slab_atom_Å": 0.24, "wavenumbers_cm-1": "100 179 248 338 407 452 587 698 854 923 975 1157 1199 1353 1448 3016 3038 3127", "poses_and_their_eV_above_it_on_the_structures_mesh": [["C to 3 Ni and 1 Si; C to 1 Ni (×2)", 0.0], ["C to 3 Ni and 1 Si; C to 1 Ni (×2)", 0.1], ["C to 2 Ni and 1 Si; C to 1 Ni (×2)", 0.2]], "structure_Å": "C1 0.00 0.00 0.60; C2 -0.87 0.25 1.72; H3 -1.45 -0.59 2.12; C4 -1.15 1.56 2.15; H5 -1.95 1.73 2.87; H6 -0.39 2.34 2.07; Ni(s) -0.85 -0.76 -1.25; Si(s) 0.80 0.97 -0.81; Ni(s) -1.55 1.26 0.10; Ni(s) 1.16 -1.36 0.04"}, "run_times": ["a search for a fragment's poses with the learned potential PET-MAD (78 atoms): 566 s on 16 vCPUs (AMD EPYC).", "relaxations with a learned potential, and not DFT (78 atoms): 23 s on one shared H100.", "rev-vdW-DF2 relaxation of a slab, 6 runs (72 to 78 atoms): 23 to 154 s each on 16 vCPUs (AMD EPYC).", "rev-vdW-DF2 single point on a slab, with a search for lower electronic states, 3 runs (72 to 78 atoms): 21 to 207 s each on 16 vCPUs (AMD EPYC).", "r²SCAN+rVV10 single point on a slab, with a search for lower electronic states, 2 runs (72 to 78 atoms): 89 to 252 s each on 16 vCPUs (AMD EPYC).", "optB88-vdW single point on a slab, with a search for lower electronic states, 2 runs (72 to 78 atoms): 32 to 76 s each on 16 vCPUs (AMD EPYC).", "RPBE single point on a slab, with a search for lower electronic states, 2 runs (72 to 78 atoms): 26 to 33 s each on 16 vCPUs (AMD EPYC).", "rev-vdW-DF2 force constants of an adsorbate by finite differences in the DFT code (78 atoms): 642 s on 16 vCPUs (AMD EPYC)."]}